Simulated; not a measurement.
{"formula": "Tm5Ru2O12", "space_group": "C2/m", "property": "refractive index and optical absorption", "method": {"name": "r²SCAN by independent particles, moved to HSE06's gap, without excitons, local fields, phonons or spin–orbit coupling", "program": "our DFT code", "known_error": "We have no test on magnets or with 4f electrons held in the core, and in our tests on 54 other crystals with direct gaps over 1.2 eV, it missed the refractive index measured below the gap by 3% on average."}, "notes": ["In a magnet one shift for all transitions is crude, and those within an ion's own shell, which colour many such crystals, are missing. The 4f electrons of Tm are held in the core, so every transition from or to them is missing, and the real crystal can absorb light below these onsets.", "The onsets share the error of HSE06's gap. In our one test on a magnet of a 4d or 5d metal HSE06's gap was about 2 eV wider than the measured one, and in 44 magnetic insulators of 3d metals it missed by 0.7 eV on average.", "The remaining notes are on the crystal's structure and ground state.", "Tm is calculated as trivalent, with its 4f electrons held in the core, so their moment and levels are left out. Its PAW file is pslibrary's, regenerated with an added f projector that was set by agreement with VASP.", "Tm's empty 4f level may really lie below the conduction band, and narrow the gap.", "r²SCAN can choose the wrong magnetic order, or give one to a crystal that really has none."], "caution": "The crystal's structure or ground state is in some doubt; see the notes after the results.", "structure": {"cell": {"a": 12.103, "b": 5.706, "c": 7.206, "beta": 107.53}, "sites": [["Tm", "2a", 0, 0, 0], ["Tm", "4i", 0.3019, 0, 0.1389], ["Tm", "4i", 0.3106, 0, 0.6735], ["Ru", "4h", 0, 0.2363, 0.5], ["O", "4i", 0.0008, 0, 0.3035], ["O", "4i", 0.4995, 0, 0.3118], ["O", "8j", 0.1532, 0.251, 0.0734], ["O", "8j", 0.166, 0.2598, 0.5849]], "relaxed_in": "r²SCAN", "starting_structure": "a calculated one from the Alexandria database"}, "values": {"refractive_index_at_long_wavelengths": 2.25, "electronic_permittivity": 5.08, "refractive_index_at_589_nm": 2.45, "refractive_index_at_589_nm_by_polarisation": {"along c": 2.19, "perpendicular to the bc plane": 2.45, "along b": 2.69}, "birefringence_at_long_wavelengths": 0.25, "birefringence_at_589_nm": 0.502, "abbe_number": null, "onset_of_direct_absorption_at_1_per_μm_eV": 2.47, "onset_above_band_gap_eV": 0.13, "onset_of_direct_absorption_at_10_per_μm_eV": 2.64, "direct_absorption_at_589_nm_per_μm": 0, "efficiency_of_an_ideal_solar_cell_0.5_μm_thick_by_direct_absorption_percent": 12.9}, "ground_state": {"method": "r²SCAN", "program": "our DFT code", "energy_above_hull_meV_per_atom": 0, "magnetic_order_without_4f_moments": "antiferromagnetic"}, "notes_on_the_results": {"notes": ["Every transition is moved up by 1.06 eV, which makes the least direct gap 2.35 eV, as in HSE06. That is also its band gap.", "The transition across r²SCAN's least direct gap is forbidden or nearly so: its Kane energy 2|p|²/m is under 0.01 eV. No transition at that point up to 3.0 eV higher has a mean Kane energy of 1 eV.", "Some polarisation reaches 1 per μm at 2.42 eV, and at 2.65 eV all of them do, a spread of 0.23 eV. The first polarisation lies at 18° from a and the last nearly perpendicular to the ab plane, 87° apart.", "Up to 9 eV, the mean ε₂, smoothed by 0.1 eV, has peaks of 3.3 at 2.8 eV, 4.0 at 3.9 eV and 4.9 at 7.9 eV.", "The mean index rises by 0.4265 from 656 to 486 nm, for an Abbe number of 3.4, which doesn't count, since the crystal absorbs at or near those wavelengths.", "Sunlight (AM1.5G) offers 8.2 mA/cm² above the band gap of 2.35 eV, of which a film 500 nm thick on a mirror, with no reflection at its front, absorbs 6.9. With only the radiative loss of a perfect absorber with that gap, a film's efficiency would be 12.9%.", "The remaining notes are on the crystal's structure and ground state.", "Without a U, the gap in r²SCAN of a compound with moments on an open d shell can be several times too narrow.", "The ground state leaves out spin–orbit coupling, which is strong on Ru, and can change or remove the moments, and with them the order and any gap."]}, "run_times": {"this_property": ["Our DFT code, HSE06 single point with band energies (38 atoms, 18 k-points, bands at 6 k-points, spin-polarised): 13 min on 32 vCPUs (Intel Xeon).", "Our DFT code, r²SCAN single point with independent-particle optics (38 atoms, 90 k-points, 335 bands, k·p interpolation between the k-points, spin-polarised): 5.9 min on 16 vCPUs (Intel Xeon).", "Our DFT code, r²SCAN single point with independent-particle optics (38 atoms, 90 k-points, 1 k-point for the optics, 118 empty bands, spin-polarised): 2.5 min on 16 vCPUs (Intel Xeon).", "Together these used 9.1 vCPU-hours."]}}